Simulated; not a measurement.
{"formula": "TbPtP", "space_group": "P-6m2", "property": "electric field gradients and quadrupole couplings", "method": {"name": "r²SCAN", "program": "our DFT code", "known_error": "In our tests on 74 crystals, 83 quadrupole couplings of various elements lay typically 10% from the measured ones, and within 25% four times in five, though small ones can be far off."}, "notes": ["The gradients are for atoms at rest. Vzz is the tensor's principal value of largest size.", "Spin–orbit coupling is left out, which can move the gradients at and beside Pt. In our tests it moved some heavy elements' by next to nothing, and Bi's in Bi₂Se₃ by over half.", "In our tests on five metals of lanthanides with 4f in the core, each relaxed in both codes, our DFT code's and VASP's gradients at atoms other than the lanthanide and Pt differed by up to a quarter, and small ones and their asymmetries by more.", "The remaining notes are on the crystal's structure and ground state.", "Tb is calculated as trivalent, with its 4f electrons held in the core, so their moment and levels are left out. Its PAW file is pslibrary's, regenerated with an added f projector that was set by agreement with VASP.", "The ground state's values with spin–orbit coupling are our DFT code's without it, plus the changes that VASP finds in r²SCAN, since our DFT code can't add it with our PAW files that hold 4f electrons in the core."], "caution": "The crystal's structure or ground state is in some doubt; see the notes after the results.", "structure": {"cell": {"a": 4.109, "c": 3.914}, "sites": [["Tb", "1a", 0, 0, 0], ["Pt", "1d", "1/3", "2/3", 0.5], ["P", "1f", "2/3", "1/3", 0.5]], "relaxed_in": "r²SCAN", "starting_structure": "a calculated one from the Materials Project"}, "values": {"sites": {"Tb": {"Vzz_1e21_V_per_m2": null}, "Pt": {"Vzz_1e21_V_per_m2": null}, "P": {"Vzz_1e21_V_per_m2": -4.39, "asymmetry": 0.0, "Vzz_axis": "along c"}}}, "ground_state": {"method": "r²SCAN", "program": "our DFT code", "energy_above_hull_meV_per_atom": 0, "magnetic_order_without_4f_moments": "none"}, "notes_on_the_results": {"notes": ["In 10²¹ V/m², Vzz comes out as +0.47 (asymmetry 0.00) at Tb. That isn't given as a value, since the 4f electrons are frozen as a round shell, which leaves out their own gradient.", "In 10²¹ V/m², Vzz comes out as +31.9 (asymmetry 0.00) at Pt. That isn't given as a value, since it's what is left of large parts that cancel, on which our codes have disagreed.", "By Löwdin's projections, P's p orbital along the axis of Vzz holds 1.41 electrons, and the two across it 1.24 each on average. These counts move charge from anions to cations, so they compare only between sites with like neighbours, and to about 0.03 electron. In our tests an imbalance of under 0.2 electron followed the gradient poorly.", "The remaining notes are on the crystal's structure and ground state.", "Only estimates put some other structures of this formula higher, so one may still be lower. They rest on stored DFT results in VASP's r²SCAN, shifted by a fit to the scale of our DFT code's r²SCAN. Only the shift depends on structures that a learned potential relaxed."]}, "run_times": {"this_property": ["Our DFT code, r²SCAN single point with electric field gradients (3 atoms, 21,141 k-points): 10 s on 16 vCPUs (AMD EPYC).", "Our DFT code, r²SCAN single point with electric field gradients (3 atoms, 8,400 k-points): 21 s on 4 vCPUs (AMD EPYC).", "Our DFT code, r²SCAN single point (3 atoms, 4,352 k-points): 17 s on 4 vCPUs (AMD EPYC).", "Together these used 5.2 vCPU-minutes."]}}